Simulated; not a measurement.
{"formula": "Y4Ru2In5", "space_group": "P2/m", "property": "Bader charges", "method": {"name": "r²SCAN, with Bader's analysis of the density", "program": "our DFT code", "known_error": "In our tests on over 100 crystals, our DFT code's and VASP's mean charges of an element differed by 0.01 e in the median, and by about 0.3 e at most, in perchlorates, where our DFT code's match a calculation with all the electrons."}, "notes": ["Sites are numbered by element in the order of the structure's list, and are given only where an element's atoms differ by 0.05 e or more.", "A Bader charge is not an oxidation state: in a salt it's usually smaller, and in an alloy it also counts how the atoms share the space.", "Our own script averages the atoms' charges, and gives any maximum of the density on a bond between two like atoms of a non-metal or metalloid to those atoms.", "Electrons between the atoms, as in an electride, count as an atom's unless the density has a maximum there."], "structure": {"cell": {"a": 7.685, "b": 3.6, "c": 9.623, "beta": 93.96}, "sites": [["Y", "2m", 0.2821, 0, 0.5539], ["Y", "2m", 0.3289, 0, 0.1497], ["Ru", "2n", 0.4282, 0.5, 0.3575], ["In", "1b", 0, 0.5, 0], ["In", "2n", 0.0533, 0.5, 0.3236], ["In", "2n", 0.3209, 0.5, 0.8437]], "relaxed_in": "r²SCAN", "starting_structure": "a calculated one from the Alexandria database"}, "values": {"mean_charges_e": {"Y": 1.53, "Ru": -1.58, "In": -0.59}, "charges_of_unlike_sites_e": {"Y1": 1.56, "Y2": 1.5, "In1": -0.55, "In2": -0.61, "In3": -0.6}, "mean_basin_volumes_Å3": {"Y": 16.6, "Ru": 24.6, "In": 30.0}}, "ground_state": {"method": "r²SCAN", "program": "our DFT code", "energy_above_hull_meV_per_atom": 65, "magnetic_order": "none"}, "run_times": {"this_property": ["Our DFT code, r²SCAN single point with Bader charges (11 atoms, 320 k-points): 17 s on 16 vCPUs (AMD EPYC)."]}}